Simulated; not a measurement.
{"formula": "Ca3(BO3)2", "space_group": "R-3c", "property": "point defect", "of": {"defect": "Be on B's site"}, "method": {"name": "r²SCAN supercell at one k-point, searched from several starting structures in PBEsol, corrected for its size, and set against HSE06's band edges", "program": "VASP 6.6.1, with our DFT code for the band edges and the permittivity, and pydefect 0.10.1 for the correction", "known_error": "Twenty-four acceptors' levels were 0.26 eV from measured ones on average, and mostly too deep, and localised holes were up to 0.8 eV too deep; formation energies were 0.5 eV off for Schottky and Frenkel pairs, nearly all in halides, and a like calculation of neutral oxygen vacancies was 0.8 eV off."}, "notes": ["Charges from +1 to −1 were calculated, in a supercell of 88 atoms whose images lie 10.7 Å apart. There, at one mean-value k-point, away from Γ, VASP relaxed nine defect structures with PBEsol, and then, with r²SCAN, the best at each charge that the defect held. A relaxation stops, often at its first step in the second functional, once it is predicted to gain under 4 meV more in the first or 8 meV in the second, and that gain is counted. One that runs out of steps may have up to 50 meV left. The size correction (after Kumagai and Oba) uses a static permittivity of 9.1 to 12.4 by axis.", "The remaining notes are on the crystal's structure and ground state.", "The gap in r²SCAN is typically 20 to 30% too narrow, by our tests."], "caution": "Some of these results are doubtful; see the notes after them.", "values": {"host_band_gap_eV": 6.75, "stable_charges": [0, -1], "further_charges_may_be_stable": true, "transition_levels": [{"charges": "0/-1", "above_valence_band_eV": 1.62, "below_conduction_band_eV": 5.13, "kind": "hole localised at the defect"}], "formation_energy_with_fermi_level_at_valence_band_top_eV": {"+1": 1.56, "0": 1.43, "-1": 3.05}, "formation_energy_with_fermi_level_in_mid_gap_eV": -0.32, "growth_for_these_energies": {"favours_the_defect": "most", "chemical_potentials_from_elements_at_0_K_eV": {"Be": -4.86, "B": -6.0}, "in_equilibrium_with": ["O₂ gas at 1000 K and 1 bar", "solid CaO from the Materials Project", "solid BeO from the Materials Project"]}, "unpaired_electrons": {"0": 1, "-1": 0}, "capture_of_a_carrier": {"charge_before": 0, "captures": "electron", "zero_phonon_line_eV": 5.13, "relaxation_energy_eV": 1.47, "mean_phonon_energy_meV": 67, "huang_rhys_factor": 22.0, "classical_barrier_to_nonradiative_capture_eV": 2.28, "emission_peak_if_radiative_eV": 3.66, "emission_width_at_300_K_eV": 0.8}}, "structure": {"cell": {"a": 8.624, "c": 11.773}, "sites": [["Ca", "18e", 0.3586, 0, 0.25], ["B", "12c", 0, 0, 0.1174], ["O", "36f", 0.0129, 0.1663, 0.385]], "relaxed_in": "r²SCAN", "starting_structure": "a measured one from the Crystallography Open Database"}, "ground_state": {"method": "r²SCAN", "program": "our DFT code", "energy_above_hull_meV_per_atom": 0, "magnetic_order": "none"}, "notes_on_the_results": {"notes": ["Aligned by the mean electrostatic potential, HSE06's valence-band top lies 0.81 eV below r²SCAN's, and its conduction-band bottom 0.28 eV above r²SCAN's, whose gap is 5.66 eV with the supercell's settings. Unless it is said below, a deep level stays put while those edges move, so its depth changes by that edge's shift.", "At the level (0/−1) the hole is localised on a pair of O that were 2.66 Å apart. Its energy is taken from the orbital that it empties, in the distorted cell with that orbital filled, since r²SCAN would spread it out, and moves with the valence-band top from r²SCAN to HSE06. It isn't known whether the defect can turn positive, since no starting structure put a second hole into the first one's distortion.", "At a charge of −1, it has 3 O at 1.54 Å, where B had 3 O at 1.38 Å. At a charge of 0 the defect has the localised hole. It is shared by two O, which close from 2.66 to 2.39 Å and hold 50% and 37% of its orbital.", "At a charge of +1 it or the atoms near it can rearrange, but the best such structure that was found misses being stable by 0.13 eV where it comes nearest: it has 3 O at 1.42 to 1.57 Å, where B had 3 O at 1.38 Å, and lies 0.5 Å off the site, and one O atom has moved 1.2 Å off its site, and two O have formed a bond of 1.56 Å.", "At a charge of 0 the defect can capture an electron from the conduction-band bottom, which frees 5.13 eV. The atoms then move, by 2.8 amu^½ Å in mass-weighted distance, and give 1.47 eV to phonons, so the emission peaks at 3.66 eV. Of that relaxation, 0.45 eV is the correction for the cell's size, mostly for the ions' polarisation beyond it. The motion and its forces are only those within the cell. By the forces that set off that motion, the phonons' mean energy is 67 meV, and so the Huang–Rhys factor is 22. That makes the band 0.74 eV wide at half its height in the cold, and 0.80 eV at 300 K. The two states' parabolas cross 2.3 eV up, which is the classical barrier to capture without light. Any error in HSE06's gap passes into these energies. Stiff modes rule the phonons' mean energy, so the Huang–Rhys factor is a lower bound. The electron is taken from its band's edge, though by this method it first traps itself in this crystal, by perhaps 0.93 eV, which would lower the zero-phonon line by as much. In our tests in GaN, this method's emission peaks were 0.15 to 0.9 eV too low.", "By this method a hole also traps itself in the perfect crystal, by 0.70 eV, so no more than the rest of its depth binds it to the defect.", "O₂ is taken as no richer than at 1000 K and 1 bar, and all else is at 0 K. With the Fermi level less than 3.70 eV below the conduction-band bottom its energy is below zero, so it would form until it had pushed the Fermi level back.", "Only the nearest neighbours are listed, so longer bonds may be left out. HSE06 often makes so wide a gap too narrow, by a few tenths of an eV or, in the widest, by over 2 eV, so levels may lie further from one edge or both than is given, and one just inside the true gap may be missed. The edges' error also passes into the formation energies of charged states, and of those with a shallow or localised carrier.", "The remaining notes are on the crystal's structure and ground state.", "Learned potentials relaxed some other structures of this formula and put them higher, and DFT didn't calculate them, so one may still be lower."]}, "run_times": {"this_property": ["Our DFT code, r²SCAN single point (22 atoms, 50 k-points): 4 s on 4 vCPUs (AMD EPYC 9R45).", "Our DFT code, HSE06 single point with band energies (22 atoms, 3×3×3 k-mesh, bands at 1 k-point): 49 s on 16 vCPUs (AMD EPYC).", "Our DFT code, r²SCAN single point with band energies (22 atoms, 108 k-points, bands at 4 k-points): 10 s on 4 vCPUs (AMD EPYC).", "Our DFT code, r²SCAN DFPT Γ-point phonons, permittivity and Born charges with their ground state (22 atoms, 50 k-points, further k-points of its own for the field's response): 35 s on 16 vCPUs (AMD EPYC).", "pydefect, finite-size charge corrections, 13 runs: 2 to 4 s each on 4 vCPUs, summing to 36 s.", "Its runs, timed or not, include those on the perfect crystal, and any on an element, but not those behind its hull of competing phases."]}}